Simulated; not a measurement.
{"formula": "CdPa2O6", "space_group": "Immm", "property": "spin–orbit splittings at the band edges", "method": {"name": "r²SCAN with spin–orbit coupling", "program": "dft", "known_error": "In our tests on 11 semiconductors with no atom heavier than tellurium, r²SCAN's split-off energies were typically 5% under the measured ones (in Carrier and Wei, arXiv:cond-mat/0403409), while its gaps are usually too narrow, and its spin splittings have had only one test against measurement (Sakano et al., arXiv:1205.3005)."}, "notes": ["The bands, and so the gap, were made self-consistent with spin–orbit coupling, with no atom moved.", "The crystal has an inversion, which with time reversal keeps every level twofold, so no band's spins are split.", "The remaining notes are on the crystal's structure and ground state.", "Few compounds of Pa have been made, so a missing competing phase is likelier than usual.", "Where empty 5f levels set the gap, that in r²SCAN can be far narrower than a hybrid functional's, and we haven't tested it against measurement."], "values": {"r²SCAN_gap_without_the_coupling_eV": 3.0, "r²SCAN_gap_with_the_coupling_eV": 2.92, "valence_top_at": "Γ", "conduction_bottom_at": "Γ", "valence_spin_splitting_meV": 0, "valence_spin_splitting_coefficient_α_eV_Å": 0, "conduction_spin_splitting_meV": 0, "conduction_spin_splitting_coefficient_α_eV_Å": 0}, "structure": {"cell": {"a": 3.841, "b": 5.385, "c": 11.281}, "sites": [["Cd", "2a", 0, 0, 0], ["Pa", "4i", 0, 0, 0.3365], ["O", "4h", 0, 0.233, 0.5], ["O", "8l", 0, 0.2604, 0.1745]], "relaxed_in": "r²SCAN", "starting_structure": "a guess, made by putting other elements into another crystal's structure, and relaxing or resizing it with learned potentials"}, "ground_state": {"method": "r²SCAN", "program": "dft", "energy_above_hull_meV_per_atom": 0, "magnetic_order": "none"}, "notes_on_the_results": {"notes": ["Without the coupling, neither edge is a threefold level that lies clear of the other bands, so no split-off energy is given."]}, "run_times": {"this_property": ["r²SCAN+SOC single point with band energies (9 atoms, 72 k-points, with a search for the band edges over many further k-points): 10 s on 16 vCPUs (AMD EPYC)."]}}